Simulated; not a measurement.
{"formula": "TiTa3O6", "space_group": "R-3", "property": "orbital make-up of the electronic states", "method": {"name": "r²SCAN+U (U = 1.4 eV on Ti), with Löwdin's projections of the states", "program": "our DFT code", "known_error": "In our tests on eleven compounds of Cr to Ni, VASP's U, which acts on other orbitals than our DFT code's, gave the d states 1 to 9 points more of the valence edge, in one made the lowest empty state another band's, and moved the d states' centre up by up to 0.4 eV and the anion's p down by up to 0.6 in the five where those were compared, while another choice of orbitals often changes a share by 10 to 60% of itself."}, "notes": ["Our DFT code projects the states on free atoms' orbitals, made orthogonal by Löwdin's method, and our own script averages over energy, so counts and shares are approximate.", "A shell's centre is the mean energy of the middle 80% of its filled states, over all its element's atoms, and its marks are the means around their 10% and 90% points. Its count includes its share of the bonds, so a formally empty shell has one too.", "What a shell has below the lowest energy that is counted, as in the 2s bands of N, O and F, is left out, so its count can be short.", "Energies are from the valence-band top, and states are counted down to −12 eV. A shell may have gaps between its marks, so its centre is a mean and needn't be a level. Weight in a distant band can pull a mark far out, and the centre too.", "The U lowers the filled states of the shell that it acts on and raises the empty ones, so these figures depend on its size.", "The shares of the highest filled and the lowest empty state are means over any states that are degenerate with them. Those within 0.3 eV can differ, since a flatter band nearby can outweigh that state.", "The rest of the states lies in shells that aren't named, such as most elements' outer s, or in no orbital, as between the atoms. Most metals' empty p shells aren't projected on, so their neighbours' counts and shares take in part of that weight.", "These states are calculated without spin–orbit coupling, which would split Ta 5d.", "The remaining notes are on the crystal's structure and ground state.", "In our tests on oxides, the gap in r²SCAN with a U missed measured ones by 0.5 eV on average, and was about as often too wide as too narrow."], "values": {"filled_shells": {"Ti 3d": {"electrons_per_atom": 2.0, "centre_eV": -5.8, "lower_mark_eV": -7.5, "upper_mark_eV": -1.4}, "Ta 5d": {"electrons_per_atom": 3.1, "centre_eV": -3.26, "lower_mark_eV": -7.4, "upper_mark_eV": -0.4}, "O 2p": {"electrons_per_atom": 4.9, "centre_eV": -5.63, "lower_mark_eV": -7.5, "upper_mark_eV": -3.9}}, "shares_within_0.3_eV_of_the_valence_band_top_percent": {"Ta 5d": 72, "O 2p": 16, "Ti 3d": 7, "the rest": 5}, "shares_within_0.3_eV_of_the_conduction_band_bottom_percent": {"Ti 3d": 56, "Ta 5d": 31, "O 2p": 10, "the rest": 2}, "shares_of_the_highest_filled_state_percent": {"Ta 5d": 68, "O 2p": 15, "Ti 3d": 11, "the rest": 6}, "shares_of_the_lowest_empty_state_percent": {"Ti 3d": 54, "Ta 5d": 36, "O 2p": 7, "the rest": 2}}, "structure": {"cell": {"a": 7.911, "c": 14.429}, "sites": [["Ti", "6c", 0, 0, 0.2255], ["Ta", "18f", 0.0223, 0.2162, 0.4226], ["O", "18f", 0.0271, 0.2079, 0.6737], ["O", "18f", 0.0752, 0.2376, 0.1657]], "relaxed_in": "r²SCAN+U (U = 1.4 eV on Ti)", "starting_structure": "a guess, made by putting other elements into another crystal's structure, and relaxing or resizing it with learned potentials"}, "ground_state": {"method": "r²SCAN+U", "program": "our DFT code", "energy_above_hull_meV_per_atom": 10, "magnetic_order": "none"}, "run_times": {"this_property": ["Our DFT code, r²SCAN+U single point with density of states (20 atoms, 5×5×5 k-mesh, 9×9×9 k-mesh for the density of states): 27 s on 16 vCPUs (AMD EPYC)."]}}